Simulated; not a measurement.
{"formula": "Hg2SBrCl", "space_group": "C2/m", "property": "band gap", "method": {"name": "HSE06, without phonons or spin–orbit coupling, but for the values that name the coupling", "program": "dft", "known_error": "In our tests on 150 semiconductors to which it gave 1 to 4 eV, HSE06 missed the measured gap by 0.3 eV on average, and was up to about 1 eV too narrow in ionic ones."}, "notes": ["HSE06's band edges were sought on its k-mesh, at points where the ground state's bands lie at or near their edges, and where its own levels pointed to a narrower gap. So a place that symmetry doesn't fix is usually taken from those bands, and is only rough.", "The change that spin–orbit coupling makes to the gap is from HSE06 made self-consistent with it.", "Coordinates of k are in the reciprocal axes of the conventional cell."], "values": {"band_gap_eV": 2.56, "gap_type": "indirect", "valence_top_at": "near k = (0.75, 0.08, −0.42)", "conduction_bottom_at": "Γ", "least_direct_gap_eV": 2.82, "least_direct_gap_at": "Γ", "band_gap_with_spin_orbit_eV": 2.56, "least_direct_gap_with_spin_orbit_eV": 2.82}, "structure": {"cell": {"a": 12.994, "b": 4.283, "c": 10.886, "beta": 111.67}, "sites": [["Hg", "4i", 0.0719, 0, 0.3776], ["Hg", "4i", 0.3481, 0, 0.1676], ["S", "4i", 0.456, 0, 0.7412], ["Br", "4i", 0.1445, 0, 0.0538], ["Cl", "4i", 0.1677, 0, 0.6264]], "relaxed_in": "r²SCAN+rVV10", "starting_structure": "a calculated one from the Alexandria database"}, "ground_state": {"method": "r²SCAN+rVV10", "program": "dft", "energy_above_hull_meV_per_atom": 65, "band_gap_eV": 1.86, "band_gap_with_spin_orbit_eV": 1.86, "magnetic_order": "none"}, "run_times": {"this_property": ["HSE06 single point with band energies, 2 runs (10 atoms): 10 s (16 k-points, bands at 1 k-point) and 29 s (36 k-points, bands at 5 k-points) on 16 vCPUs (Intel Xeon).", "HSE06+SOC single point with band energies (10 atoms, 16 k-points, bands at 1 k-point): 54 s on 16 vCPUs (Intel Xeon).", "Together these used 25 vCPU-minutes."]}}